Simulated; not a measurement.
{"fragment": "Ni(tmeda)(C2H5)Cl", "formula": "NiC8H21N2Cl", "abbreviations": {"tmeda": "tetramethylethylenediamine, C6H16N2"}, "face": "NiAl(110)", "about": "Part of a network of reactions for the thermal atomic layer deposition of NiAl on itself. The slab was cut from the crystal at rev-vdW-DF2's lattice (a = 2.881 Å), and is 6.2 Å thick, with its lowest 50% of atoms held and Al and Ni outermost. In rev-vdW-DF2 it had the lowest surface energy of 8 endings of 5 low-index faces that aren't polar, each in its smallest cell, at chemical potentials midway between those of the film's equilibria with its two neighbouring solids. In rev-vdW-DF2's tests of this slab with Cl, CO and an adatom, a finer k-mesh than the energies' moved an energy of adsorption by up to 0.02 eV (1.2%), a wider cell (where the site was the same) by 0.01 eV (1.1%), and more held layers by 0.04 eV (2.9%), where the percentages are of those energies' mean size.", "method": "Plane-wave PAW DFT. rev-vdW-DF2 made the structures and vibrations, from starts that learned potentials proposed, and r²SCAN+rVV10, optB88-vdW and RPBE are single points on those structures. optB88-vdW is close kin to rev-vdW-DF2, so their agreement shows little, and RPBE has no dispersion, so it binds large fragments too weakly. A star marks what is adsorbed. Each fragment is alone in its cell on a clean face, where a film that grows is crowded and rough. Energies are electronic, with no zero-point energy unless they say so. The slab is Al56Ni56, with its lowest 56 atoms held, in a cell of 1.64 nm² by 25 Å, with a dipole correction. Its k-mesh is 2×2 shifted for structures and 3×3 for energies, which are extrapolated from a Gaussian smearing of 0.2 eV. Each energy had a search for lower electronic states. rev-vdW-DF2's also tested for a magnet, and the other methods have spin only where it found one. Free molecules and solids were relaxed in rev-vdW-DF2 too, in cells and meshes of their own, and each method has one cutoff for them and the slab. Atoms count as bonded within 1.22 times the sum of their covalent radii plus 0.1 Å, and hollows of different stacking aren't told apart. Wavenumbers are with the slab held still, so by the reduced mass the stretch of a bond to one of its atoms is too low, by up to about half where that atom is much the lighter.", "search": "The learned potential PET-MAD relaxed 112 starts, which were made by docking it at random sites. It then tried 96 changes to the lowest. Another learned potential relaxed 144 more starts. DFT relaxed 4 of the proposed structures.", "known_errors": ["Against 9 binding energies of H, O and small molecules on Ru, Rh and Ir, derived from measurements, the mean absolute error was 0.33 eV (29% of the mean size) in rev-vdW-DF2, 0.49 (43%) in r²SCAN+rVV10, 0.33 (29%) in optB88-vdW and 0.29 (25%) in RPBE. In rev-vdW-DF2, all of them were too strong. RPBE's error is mostly that of NH₃ and two alkanes, which it binds too weakly or not at all. In rev-vdW-DF2, 7 differences between them of over 0.2 eV (0.61 on average) were 25% off, and 100% had the right sign. So rev-vdW-DF2 missed our pass mark (0.2 eV and 25%, with differences under 50% off and 85% right in sign). Trends between faces are barely tested. No measured case had a halogen, a precursor or a large ligand, or was on Mo or a compound.", "In all 26 whole reactions that were checked against tabulated enthalpies (of metal halides, carbonyls and RuO₄), all four methods put the way from the gaseous precursor to the film too far uphill, by a mean 1.6 to 1.9 eV a molecule (47% to 57% of the mean size). Their spread doesn't show this error, and how it's shared among the steps is unknown.", "A random 75 early fragments were searched again, about three times as hard and from another seed. In rev-vdW-DF2 that found a state over 0.1 eV lower (3% of a mean formation energy) in 6 of them, by at most 0.8 eV. The larger ones among them had had about 50 to 65 starts on PET-MAD, where later ones have 112."], "first_starts_that_became_something_else_on_PET-MAD": {"Ni(tmeda)(C2H5)* + Cl*": 17, "Ni(tmeda)* + C2H5* + Cl*": 3, "Ni(C2H5)Cl* + tmeda*": 2}, "formation_energy_eV": {"reaction": "Ni(solid) + 8 CH4(g) + 2 NH3(g) + HCl(g) → Ni(tmeda)(C2H5)Cl* + 9 H2(g)", "rev-vdW-DF2": 5.86, "r²SCAN+rVV10": 6.5, "optB88-vdW": 5.5, "RPBE": 9.31, "range": "3.81 eV, 56% of their mean size (1.00 eV without RPBE)", "signs": "agree"}, "in_rev-vdW-DF2": {"bonded": "Cl to 1 Al", "bonds_to_the_slab_Å": {"Cl33–Al(s)": [2.46]}, "own_bonds_Å": {"Ni1–C2": 1.93, "C2–C5": 1.52, "Ni1–N13": 2.1, "C9–N13": 1.48, "N13–C14": 1.48, "N13–C18": 1.48, "C18–C21": 1.51, "Ni1–N24": 1.98, "C21–N24": 1.5, "N24–C25": 1.48, "N24–C29": 1.49, "Ni1–Cl33": 2.19}, "bader_charge_e": -0.06, "bader_charges_e": {"Ni1": 0.61, "C2": -0.15, "C5": 0.02, "C9": 0.3, "N13": -0.94, "C14": 0.28, "C18": 0.31, "C21": 0.29, "N24": -0.9, "C25": 0.3, "C29": 0.27, "Cl33": -0.67}, "work_function_eV": {"clean": 4.87, "with_it": 3.21}, "largest_move_of_a_slab_atom_Å": 0.2, "wavenumbers_cm-1": "30 35 43 50 51 69 79 100 128 153 169 182 198 202 220 227 241 251 274 280 288 292 299 316 358 383 410 436 446 462 498 522 592 727 758 790 880 920 924 938 974 982 994 998 1030 1046 1076 1080 1106 1132 1147 1170 1188 1192 1212 1230 1262 1268 1333 1343 1367 1372 1385 1389 1412 1416 1422 1422 1427 1429 1433 1436 1443 1445 1448 1451 1458 1462 2771 2887 2891 2892 2897 2900 2918 2928 2932 2949 2977 2982 2998 3001 3006 3007 3014 3043 3045 3048 3071", "poses_and_their_eV_above_it_on_the_structures_mesh": [["Cl to 1 Al", 0.0], ["Cl to 1 Ni", 0.15]], "structure_Å": "Ni1 0.00 0.00 3.62; C2 -0.96 1.58 3.07; H3 -2.04 1.37 3.03; H4 -0.64 1.74 2.02; C5 -0.64 2.82 3.90; H6 -0.92 2.70 4.96; H7 0.43 3.07 3.85; H8 -1.20 3.69 3.51; C9 1.88 -1.18 5.48; H10 2.38 -2.03 5.98; H11 2.64 -0.48 5.11; H12 1.24 -0.65 6.20; N13 1.08 -1.65 4.33; C14 1.98 -2.32 3.37; H15 2.43 -3.23 3.83; H16 1.42 -2.61 2.48; H17 2.78 -1.63 3.07; C18 0.04 -2.61 4.75; H19 0.45 -3.38 5.42; H20 -0.32 -3.12 3.84; C21 -1.08 -1.86 5.43; H22 -0.73 -1.40 6.36; H23 -1.92 -2.54 5.69; N24 -1.58 -0.76 4.54; C25 -2.35 0.17 5.40; H26 -1.68 0.65 6.13; H27 -2.82 0.95 4.78; H28 -3.15 -0.38 5.93; C29 -2.50 -1.33 3.52; H30 -3.37 -1.80 4.01; H31 -2.84 -0.54 2.84; H32 -1.97 -2.09 2.92; Cl33 1.79 0.81 2.66; Al(s) 1.67 0.75 0.20"}, "run_times": ["a search for a fragment's poses with the learned potential PET-MAD (145 atoms): 1,138 s on 16 vCPUs (AMD EPYC).", "relaxations with a learned potential, and not DFT (145 atoms): 42 s on one shared H100.", "rev-vdW-DF2 relaxation of a slab, 5 runs (112 to 145 atoms): 39 to 502 s each on 16 vCPUs (AMD EPYC).", "rev-vdW-DF2 single point on a slab, with a search for lower electronic states, 3 runs (112 to 145 atoms): 30 to 453 s each on 16 vCPUs (AMD EPYC).", "r²SCAN+rVV10 single point on a slab, with a search for lower electronic states, 2 runs (112 to 145 atoms): 181 to 445 s each on 16 vCPUs (AMD EPYC, Intel Xeon).", "optB88-vdW single point on a slab, with a search for lower electronic states, 2 runs (112 to 145 atoms): 49 to 143 s each on 16 vCPUs (AMD EPYC).", "RPBE single point on a slab, with a search for lower electronic states, 2 runs (112 to 145 atoms): 39 to 81 s each on 16 vCPUs (AMD EPYC).", "rev-vdW-DF2 force constants of an adsorbate by finite differences in the DFT code, 6 runs (145 atoms): 744 to 2,007 s each on 16 vCPUs (AMD EPYC, Intel Xeon)."]}